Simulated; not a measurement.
{"material": "amorphous Ge₄₃Si₂₇Te₃₀", "family": "selector and phase-change alloys", "design": {"base": "Ge", "second": "Te", "second_percent": 30, "third": "Si", "third_percent": 27, "fourth": null, "fourth_percent": 0}, "nominal_atomic_percent": {"Ge": 43.0, "Si": 27.0, "Te": 30.0}, "method": "One cell of this glass, which learned potentials quenched from the melt and DFT then relaxed. One cell's values scatter about the glass's. The melts were cooled under a load, which was chosen to bring six trial glasses near their measured densities. So fast a quench leaves more disorder than a real glass has, and the composition may really crystallise or unmix. VASP then calculated the cells in r²SCAN+rVV10 at one k-point, without spin. A cell counts as relaxed if no force is over 0.15 eV/Å. A learned potential proposes how the ions follow a strain or a field, and directions in which it slides are pinned. That can leave one cell's modulus a fifth too high. The moduli are Voigt's averages, an upper bound. Neighbours are counted within 0.4 Å of the sum of their covalent radii but not across four-membered rings, and their means are over the atoms. The mean bond length averages each kind of bond's median. The formation energy is from the elements' crystals and molecules, whose runs had their own cutoff and k-meshes, with no correction. The electrons' responses are plain r²SCAN's. The spectrum is of independent electrons on a finer mesh, with the empty bands raised by HSE06's shift. Tauc's line is fitted where α is 100,000 to 400,000 per cm. The index is at 1550 nm, from that spectrum alone. The index leaves out the defects' absorption, below the Tauc gap or under 0.25 eV in r²SCAN. A nearly gapless cell's index can be a fifth from the others'.", "check_against_measurements": {"summary": "Against measurements on chalcogenide films and glasses, this method's mean error, and its root-mean-square error in a change, were: density 3% low and 4% (32 cases, and 1 with no value); Young's modulus 14% low and 20% (32 cases); index 7% high and 11% (18 cases); dielectric constant κ 4% high and 24% (8 cases, and 2 with no value); Tauc gap 22% low and 29% (27 cases). Over amorphous materials of all sorts, they were 1% high and 2% for 50 bond lengths, and 1% high and 13% for 53 coordination numbers. Between like materials the Tauc gap did no better than predicting no change. There were too few cases to judge dielectric constant κ. No formation energy or thermal conductivity was compared.", "properties": {"density": {"bar": "met", "least_change_taken_as_resolved": "10%"}, "Young's modulus": {"bar": "missed, with an error in a change of 20%, against a bar of 13% and 44% for predicting no change", "least_change_taken_as_resolved": "22%"}, "refractive index": {"bar": "missed, with an error in a change of 11%, against a bar of 3.5% and 22% for predicting no change", "least_change_taken_as_resolved": "13%"}, "mean bond length": {"bar": "missed, with an error in a change of 2.7% among films, against a bar of 2% and 22% for predicting no change", "least_change_taken_as_resolved": "4%"}, "mean coordination number": {"bar": "missed, with an error in a change of 13% (15% among films), against a bar of 10% and 69% for predicting no change", "least_change_taken_as_resolved": "17%"}}, "failed": {"Tauc gap, between like materials": "an error in a change of 29%, against a bar of 9% and 24% for predicting no change"}}, "atoms_in_the_cell": {"Ge": 43, "Si": 27, "Te": 30}, "density_g_per_cm3": 4.731, "youngs_modulus_gpa": 51.676, "mean_coordination": 3.42, "mean_bond_length_angstrom": 2.514, "formation_energy_ev_per_atom": 0.122, "refractive_index": 4.384, "tauc_gap_ev": 0.671, "bulk_modulus_gpa": 33.197, "shear_modulus_gpa": 20.828, "hse06_gap_between_levels_at_gamma_ev": 0.605, "failures": ["It gave no response to a field. Its ε∞ was very uneven or far too large, as a level in the gap can make it, and is left out."], "structure_from_the_learned_potential": {"cubic_cell_side_angstrom": 13.943, "positions_angstrom": {"Ge": [[1.207, 13.727, 8.926], [4.507, 13.404, 0.069], [4.53, 0.616, 7.564], [12.117, 0.799, 4.002], [9.181, 4.492, 1.001], [5.75, 1.402, 13.137], [2.945, 12.692, 10.447], [11.269, 6.685, 13.324], [9.027, 9.523, 11.158], [1.928, 1.441, 4.856], [7.969, 0.831, 0.122], [6.12, 7.731, 9.07], [11.909, 9.872, 9.533], [6.756, 8.396, 11.459], [3.345, 8.884, 1.566], [6.106, 6.33, 12.702], [8.831, 3.402, 3.138], [1.611, 1.05, 2.374], [11.06, 1.151, 8.779], [6.251, 1.942, 6.578], [8.311, 9.698, 4.78], [8.831, 11.616, 9.78], [8.887, 10.707, 7.383], [1.495, 2.911, 0.724], [11.183, 3.066, 3.741], [3.137, 3.682, 4.879], [5.666, 9.963, 1.761], [9.808, 2.456, 13.675], [10.657, 12.993, 5.072], [7.125, 4.762, 4.376], [3.34, 4.456, 0.894], [9.679, 3.411, 11.372], [7.694, 3.411, 7.888], [6.552, 1.123, 10.831], [12.929, 1.319, 12.002], [13.647, 1.387, 5.883], [1.329, 9.697, 5.634], [6.387, 11.614, 9.969], [5.389, 10.357, 11.844], [2.395, 13.327, 12.732], [12.899, 9.325, 4.897], [10.649, 6.398, 1.833], [6.303, 6.28, 2.582]], "Si": [[11.038, 3.845, 5.963], [0.24, 5.515, 5.799], [12.121, 1.762, 0.246], [12.898, 7.371, 6.387], [11.8, 2.718, 10.355], [7.444, 3.249, 10.238], [2.685, 5.233, 3.086], [5.077, 13.556, 9.652], [0.381, 5.715, 3.456], [5.395, 3.23, 0.741], [13.226, 0.339, 1.893], [3.308, 13.551, 5.779], [4.097, 12.431, 3.924], [2.922, 8.084, 6.684], [13.236, 3.791, 0.538], [12.394, 4.745, 2.466], [3.175, 10.331, 10.932], [5.439, 3.104, 4.672], [6.891, 5.017, 0.621], [13.183, 3.609, 6.726], [3.873, 0.12, 2.253], [4.088, 7.141, 3.135], [5.955, 11.485, 13.852], [5.411, 1.88, 2.681], [12.994, 0.034, 7.786], [0.406, 11.992, 13.051], [9.707, 2.325, 7.182]], "Te": [[13.429, 4.236, 9.205], [1.659, 1.884, 12.199], [2.192, 11.753, 7.203], [13.907, 8.093, 2.709], [10.581, 6.367, 5.967], [7.054, 5.725, 6.853], [12.159, 11.744, 6.952], [3.53, 6.633, 13.333], [5.468, 4.761, 10.707], [3.404, 8.222, 9.338], [12.975, 11.845, 1.229], [9.249, 0.152, 10.543], [7.815, 8.397, 2.052], [7.835, 0.939, 2.761], [10.094, 11.1, 3.379], [13.525, 5.487, 12.629], [8.38, 12.203, 13.662], [6.511, 11.666, 3.693], [6.177, 10.219, 7.78], [8.416, 0.301, 6.223], [2.511, 2.049, 8.412], [9.481, 5.974, 11.526], [2.292, 10.784, 3.371], [13.689, 8.087, 8.697], [12.782, 12.765, 11.213], [9.665, 8.461, 8.746], [11.369, 9.211, 12.41], [1.191, 9.664, 12.418], [2.554, 5.481, 6.894], [5.002, 8.222, 5.279]]}}, "structure_relaxed_by_dft": {"cubic_cell_side_angstrom": 13.935, "positions_angstrom": {"Ge": [[1.169, 13.621, 8.919], [4.563, 13.451, 0.132], [4.449, 0.62, 7.57], [11.988, 0.699, 4.02], [9.189, 4.499, 0.984], [5.61, 1.54, 13.101], [2.92, 12.635, 10.461], [11.225, 6.675, 13.312], [9.023, 9.471, 11.109], [1.889, 1.456, 4.821], [7.895, 0.91, 0.07], [6.062, 7.766, 9.099], [11.898, 9.899, 9.544], [6.734, 8.415, 11.477], [3.474, 8.873, 1.466], [6.131, 6.293, 12.667], [8.833, 3.441, 3.136], [1.588, 1.055, 2.361], [11.146, 1.104, 8.592], [6.162, 2.052, 6.695], [8.372, 9.527, 4.757], [8.792, 11.608, 9.728], [8.864, 10.624, 7.349], [1.493, 2.909, 0.744], [11.176, 3.029, 3.743], [3.085, 3.689, 4.886], [5.764, 10.01, 1.804], [9.8, 2.462, 13.637], [10.498, 12.857, 5.229], [7.117, 4.79, 4.399], [3.323, 4.47, 0.937], [9.705, 3.359, 11.327], [7.717, 3.436, 7.983], [6.704, 0.863, 10.992], [12.959, 1.292, 11.923], [13.608, 1.401, 5.814], [1.37, 9.713, 5.338], [6.36, 11.718, 9.994], [5.443, 10.434, 11.908], [2.449, 13.26, 12.8], [12.894, 9.42, 4.775], [10.698, 6.392, 1.86], [6.307, 6.323, 2.604]], "Si": [[10.986, 3.857, 5.947], [0.223, 5.556, 5.765], [12.105, 1.737, 0.171], [12.886, 7.448, 6.298], [11.826, 2.661, 10.229], [7.456, 3.067, 10.305], [2.663, 5.249, 3.102], [5.01, 13.633, 9.687], [0.361, 5.736, 3.42], [5.384, 3.283, 0.838], [13.151, 0.349, 1.909], [3.242, 13.543, 5.767], [4.114, 12.457, 3.932], [2.799, 8.208, 6.735], [13.218, 3.768, 0.499], [12.393, 4.697, 2.45], [3.196, 10.292, 11.048], [5.393, 3.162, 4.736], [6.899, 5.047, 0.647], [13.144, 3.64, 6.707], [3.891, 0.18, 2.302], [4.088, 7.167, 3.156], [6.053, 11.558, 13.909], [5.435, 1.919, 2.768], [13.042, 13.885, 7.675], [0.439, 11.958, 13.135], [9.636, 2.263, 7.099]], "Te": [[13.392, 4.305, 9.17], [1.708, 1.84, 12.232], [2.157, 11.678, 7.124], [13.827, 8.078, 2.581], [10.572, 6.403, 5.775], [7.117, 5.758, 6.894], [12.254, 11.598, 6.992], [3.503, 6.55, 13.234], [5.477, 4.593, 10.776], [3.393, 8.2, 9.545], [12.878, 11.85, 1.25], [9.591, 0.048, 10.454], [7.876, 8.393, 2.05], [7.878, 0.971, 2.756], [10.129, 10.933, 3.409], [13.539, 5.523, 12.647], [8.471, 12.279, 13.729], [6.527, 11.658, 3.811], [6.154, 10.238, 7.8], [8.142, 0.327, 6.239], [2.396, 2.012, 8.435], [9.472, 5.953, 11.463], [2.328, 10.889, 3.091], [13.675, 8.122, 8.643], [12.917, 12.688, 11.194], [9.721, 8.401, 8.701], [11.29, 9.25, 12.51], [1.167, 9.62, 12.476], [2.55, 5.572, 6.835], [4.93, 8.259, 5.306]]}}, "run_times": ["melt and quench on a learned NEP in LAMMPS, and an anneal on PET-MAD-S 1.6, 6 runs (100 atoms): 1,235 to 1,450 s each on 4 vCPUs (AMD EPYC).", "r²SCAN+rVV10 relaxation in VASP, 6 runs (100 atoms): 459 to 1,495 s each on 16 vCPUs (AMD EPYC).", "r²SCAN response to a field in VASP, with no result: 116 s on 16 vCPUs (AMD EPYC).", "r²SCAN+rVV10 elastic constants in VASP, 6 runs (100 atoms): 616 to 2,011 s each on 16 vCPUs (AMD EPYC, Intel Xeon).", "HSE06 levels in VASP, 4 runs (100 atoms): 132 to 181 s each on 16 vCPUs (AMD EPYC, Intel Xeon).", "r²SCAN optical spectrum in VASP, 4 runs (100 atoms): 396 to 774 s each on 16 vCPUs (AMD EPYC, Intel Xeon).", "r²SCAN response to a field in VASP, 3 runs (100 atoms): 967 to 3,186 s each on 16 vCPUs (AMD EPYC, Intel Xeon).", "r²SCAN+rVV10 force constants in VASP, 3 runs (100 atoms): 424 to 649 s each on 16 vCPUs (AMD EPYC, Intel Xeon)."]}